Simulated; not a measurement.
{"formula": "La5Zn3", "space_group": "I4/mcm", "property": "magnetic ground state among collinear orders", "method": {"name": "r²SCAN", "program": "dft", "known_error": "On metals with no moment on V to Ni or in an f shell in our tests, it told rightly whether a magnet has a net moment or is an antiferromagnet in 4 of 7, gave moments to 7 of 18 that have no magnetic order, and made weak magnets' moments several times too large. Its competing phases and elements may have used any of our builds. Put on one zero, their energies agreed within 0.13 meV per atom in nine of ten, but about one magnetic run in fifty ended in another state."}, "notes": ["The moments are spins alone, and a site's is that within a sphere whose radius is about 0.4 of its atom's shortest bond.", "A label such as La1 counts that element's sites, in the structure's order.", "The polarisation is averaged over about 0.1 eV."], "caution": "Some of these results are doubtful; see the notes after them.", "values": {"magnetic_order": "ferromagnetic", "kind_of_order_is_decided_in_this_method": true, "net_moment_μB_per_formula_unit": 0.17, "magnetisation_T": 0.008, "site_moments_μB": {"La1": 0.09}, "spin_polarisation_at_fermi_level_percent": 3, "list_of_orders": [{"order": "parallel spins", "energy_meV_per_magnetic_atom": 0}, {"order": "no moments", "energy_meV_per_magnetic_atom": 13.3}]}, "structure": {"cell": {"a": 12.453, "c": 5.905}, "sites": [["La", "4b", 0, 0.5, 0.25], ["La", "16k", 0.0905, 0.2204, 0], ["Zn", "4a", 0, 0, 0.25], ["Zn", "8h", 0.1604, 0.6604, 0]], "relaxed_in": "r²SCAN", "starting_structure": "a calculated one from the Alexandria database"}, "ground_state": {"method": "r²SCAN", "program": "dft", "energy_above_hull_meV_per_atom": 60}, "notes_on_the_results": {"notes": ["By their coarse meshes of k-points, the list's energies can be several meV off.", "Another structure of this formula, one from Alexandria in space group P4/mmm, lies 57 meV per atom below the crystal.", "DFT often gives a metal weak moments that the real one lacks, so this one's may not be real.", "This is the lowest state found from seven collinear starts. The list's distances and energies, per magnetic atom, are from rougher runs with fewer k-points, on the structure relaxed from parallel spins. With the full k-points, and relaxed only where that promised a gain, the best other state lies 10.0 meV per magnetic atom higher. The atoms that count as magnetic here are 1/5 of the La."]}}